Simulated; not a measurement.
{"formula": "Be2SeS", "space_group": "I-42d", "property": "point defect", "of": {"defect": "F on Se's site"}, "method": {"name": "HSE06 supercell at one k-point, with the atoms held where r²SCAN left them after a search in PBEsol, and corrected for its size", "program": "VASP 6.6.1, with our DFT code for the band gap and the permittivities, and pydefect 0.10.1 for the correction"}, "notes": ["Only the nearest neighbours are listed, so longer bonds may be left out.", "The remaining notes are on the crystal's structure and ground state.", "The gap in r²SCAN is typically 20 to 30% too narrow, by our tests."], "caution": "Some of these results are doubtful; see the notes after them.", "structure": {"cell": {"a": 5.015, "c": 10.022}, "sites": [["Be", "8d", 0.268, 0.25, 0.125], ["Se", "4a", 0, 0, 0], ["S", "4b", 0, 0, 0.5]], "relaxed_in": "r²SCAN", "starting_structure": "a calculated one from the Alexandria database"}, "values": {"host_band_gap_eV": 3.7, "stable_charges": [1, 0, -1], "transition_levels": [{"charges": "+1/0", "above_valence_band_eV": 3.1, "below_conduction_band_eV": 0.59}, {"charges": "0/-1", "above_valence_band_eV": 3.19, "below_conduction_band_eV": 0.51}]}, "ground_state": {"method": "r²SCAN", "program": "our DFT code", "energy_above_hull_meV_per_atom": 10, "magnetic_order": "none"}, "notes_on_the_results": {"notes": ["Charges from +1 to −1 were calculated, in a supercell of 64 atoms whose images lie 10.0 Å apart. There, at one mean-value k-point, away from Γ, VASP relaxed 13 defect structures with PBEsol, and then, with r²SCAN, the best at each charge that the defect held. A relaxation stops, often at its first step in the second functional, once it is predicted to gain under 4 meV more in the first or 8 meV in the second, and that gain is counted. One that runs out of steps may have up to 50 meV left. The size correction (after Kumagai and Oba) uses a static permittivity of 7.3.", "VASP then ran HSE06 on four of the defect's structures and on the perfect cell, with the atoms held. Those are the states that were stable in r²SCAN or might become so, and the hybrid hasn't tested any other charge. The valence-band top is the perfect cell's highest level, moved by r²SCAN's step from its k-point to the true top, and the gap of 3.7 eV is HSE06's by our DFT code.", "As the Fermi level rises through the gap, the defect's charge goes from +1 to 0, then −1. (+1/0) lies 3.10 eV above the valence-band top and 0.59 eV below the conduction-band bottom. (0/−1) lies 3.19 eV above the valence-band top and 0.51 eV below the conduction-band bottom.", "Counting from the valence-band top, the study from r²SCAN's energies, in the same gap, has (+1/0) at 2.89 eV; (0/−1) unsettled at 3.43 eV. That study's energy at a charge of 0 isn't plain r²SCAN's, whose self-interaction tends to spread a carrier. The trapped electron's energy is taken from its orbital, as calculated in the same structure without that carrier. Not all of that study's levels are settled.", "At a charge of +1, it has 2 Be at 1.65 Å, where Se had 4 Be at 2.22 Å (of which 2 Be are now 3.19 Å away), and lies 0.7 Å off the site. At a charge of 0, with one unpaired electron and 63% of the atoms' spin on two Be, it has 2 Be at 1.60 to 1.63 Å, where Se had 4 Be at 2.22 Å (of which 2 Be are now 3.00 to 3.03 Å away), and lies 0.9 Å off the site. At a charge of −1, it has 2 Be at 1.59 Å, where Se had 4 Be at 2.22 Å (of which 2 Be are now 2.87 Å away), and lies 1.1 Å off the site, and one Be atom has moved 0.8 Å off its site.", "With self-interaction taken out, the study in r²SCAN traps an electron 0.81 eV from the conduction-band bottom, at a charge of 0. Methods can differ by half an eV or more on such a carrier, even on one structure.", "The charge 0 is stable by only 0.04 eV, which is within this method's error, so it may not be stable at all. HSE06 often makes so wide a gap too narrow, by a few tenths of an eV or, in the widest, by over 2 eV, so levels may lie further from one edge or both than is given, and one just inside the true gap may be missed."], "on_the_method": {"known_error": "Twenty donors' levels were 0.13 eV from measured ones on average, but the eight deeper than 0.1 eV were 0.3 off and the worst 1.2."}}, "run_times": {"this_property": ["Our DFT code, r²SCAN single point (8 atoms, 75 k-points): 5 s on 4 vCPUs (Intel Xeon).", "Our DFT code, HSE06 single point with band energies (8 atoms, 75 k-points, bands at 1 k-point): 10 s on 16 vCPUs (AMD EPYC).", "Our DFT code, r²SCAN single point with band energies (8 atoms, 147 k-points, bands at 4 k-points): 6 s on 4 vCPUs (Intel Xeon).", "Our DFT code, r²SCAN DFPT Γ-point phonons, permittivity and Born charges with their ground state (8 atoms, 75 k-points, further k-points of its own for the field's response): 25 s on 4 vCPUs (AMD EPYC).", "pydefect, finite-size charge corrections, 16 runs: 2 to 4 s each on 4 vCPUs, summing to 38 s.", "Its runs, timed or not, include those on the perfect crystal, and the semilocal search for the defect's structures."]}}